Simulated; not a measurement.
{"formula": "MnAl(HPO4)2(OH)·6H2O", "space_group": "P-1", "property": "orbital make-up of the electronic states", "method": {"name": "r²SCAN+U+rVV10 (U = 1.7 eV on Mn), with Löwdin's projections of the states", "program": "our DFT code", "known_error": "In our tests on eleven compounds of Cr to Ni, VASP's U, which acts on other orbitals than our DFT code's, gave the d states 1 to 9 points more of the valence edge, in one made the lowest empty state another band's, and moved the d states' centre up by up to 0.4 eV and the anion's p down by up to 0.6 in the five where those were compared, while another choice of orbitals often changes a share by 10 to 60% of itself."}, "notes": ["Our DFT code projects the states on free atoms' orbitals, made orthogonal by Löwdin's method, and our own script averages over energy, so counts and shares are approximate.", "A shell's centre is the mean energy of the middle 80% of its filled states, over all its element's atoms, and its marks are the means around their 10% and 90% points. Its count includes its share of the bonds, so a formally empty shell has one too.", "What a shell has below the lowest energy that is counted, as in the 2s bands of N, O and F, is left out, so its count can be short.", "Energies are from the valence-band top, and states are counted down to −12 eV. A shell may have gaps between its marks, so its centre is a mean and needn't be a level. Weight in a distant band can pull a mark far out, and the centre too.", "The U lowers the filled states of the shell that it acts on and raises the empty ones, so these figures depend on its size.", "The shares of the highest filled and the lowest empty state are means over any states that are degenerate with them. Those within 0.3 eV can differ, since a flatter band nearby can outweigh that state.", "The remaining notes are on the crystal's structure and ground state.", "In our tests on oxides of divalent Mn or Ni, the gap in r²SCAN with a U was mostly too narrow, by up to 1.8 eV.", "r²SCAN+U+rVV10 can choose the wrong magnetic order, or give one to a crystal that really has none."], "caution": "Some of these results are doubtful; see the notes after them.", "structure": {"cell": {"a": 6.838, "b": 9.254, "c": 9.859, "alpha": 100.1, "beta": 107.42, "gamma": 97.49}, "sites": [["Mn", "2i", 0.1936, 0.7881, 0.4518], ["Al", "1a", 0, 0, 0], ["Al", "1d", 0.5, 0, 0], ["H", "2i", 0.01, 0.1581, 0.315], ["H", "2i", 0.0294, 0.4812, 0.3133], ["H", "2i", 0.0446, 0.4046, 0.1122], ["H", "2i", 0.1633, 0.532, 0.9091], ["H", "2i", 0.1835, 0.4944, 0.4728], ["H", "2i", 0.1755, 0.8074, 0.1843], ["H", "2i", 0.1956, 0.8116, 0.951], ["H", "2i", 0.218, 0.0886, 0.5721], ["H", "2i", 0.2193, 0.8199, 0.7285], ["H", "2i", 0.2772, 0.3484, 0.6303], ["H", "2i", 0.3475, 0.0916, 0.4628], ["H", "2i", 0.3768, 0.3927, 0.0337], ["H", "2i", 0.4157, 0.8287, 0.2402], ["H", "2i", 0.4172, 0.351, 0.5283], ["H", "2i", 0.4658, 0.4639, 0.2899], ["P", "2i", 0.2292, 0.2102, 0.8443], ["P", "2i", 0.3844, 0.2161, 0.2433], ["O", "2i", 0.0687, 0.158, 0.9131], ["O", "2i", 0.0916, 0.6099, 0.8758], ["O", "2i", 0.0933, 0.8067, 0.644], ["O", "2i", 0.1132, 0.5516, 0.4048], ["O", "2i", 0.1306, 0.2183, 0.686], ["O", "2i", 0.1655, 0.1214, 0.191], ["O", "2i", 0.2282, 0.9203, 0.9826], ["O", "2i", 0.276, 0.0268, 0.5087], ["O", "2i", 0.2911, 0.7839, 0.2583], ["O", "2i", 0.3276, 0.382, 0.9274], ["O", "2i", 0.361, 0.4154, 0.5923], ["O", "2i", 0.3576, 0.3785, 0.2147], ["O", "2i", 0.402, 0.1205, 0.8613], ["O", "2i", 0.4817, 0.8413, 0.8448], ["O", "2i", 0.4922, 0.233, 0.4069]], "relaxed_in": "r²SCAN+U+rVV10 (U = 1.7 eV on Mn)", "starting_structure": "a calculated one from the Open Quantum Materials Database"}, "values": {"filled_shells": {"Mn 3d": {"electrons_per_atom": 5.2, "centre_eV": -1.76, "lower_mark_eV": -4.8, "upper_mark_eV": -0.1}, "Al 3p": {"electrons_per_atom": 0.7, "centre_eV": -6.08, "lower_mark_eV": -8.6, "upper_mark_eV": -3.5}, "H 1s": {"electrons_per_atom": 0.4, "centre_eV": -8.0, "lower_mark_eV": -9.2, "upper_mark_eV": -5.2}, "P 3p": {"electrons_per_atom": 1.1, "centre_eV": -6.53, "lower_mark_eV": -8.8, "upper_mark_eV": -3.8}, "O 2p": {"electrons_per_atom": 5.1, "centre_eV": -4.53, "lower_mark_eV": -8.5, "upper_mark_eV": -2.0}}, "shares_within_0.3_eV_of_the_valence_band_top_percent": {"Mn 3d": 65, "O 2p": 28, "H 1s": 1, "the rest": 6}, "shares_within_0.3_eV_of_the_conduction_band_bottom_percent": {"H 1s": 45, "O 2p": 4, "Al 3p": 1, "the rest": 51}, "shares_of_the_highest_filled_state_percent": {"Mn 3d": 65, "O 2p": 29, "H 1s": 1, "the rest": 6}, "shares_of_the_lowest_empty_state_percent": {"H 1s": 44, "O 2p": 2, "the rest": 54}, "other_spins_edge_below_the_valence_band_top_eV": 1.45, "other_spins_edge_above_the_conduction_band_bottom_eV": 0.13, "top_and_bottom_have_opposite_spins": false}, "ground_state": {"method": "r²SCAN+U+rVV10", "program": "our DFT code", "energy_above_hull_meV_per_atom": 5, "magnetic_order": "ferromagnetic", "kind_of_order_is_decided_in_this_method": false}, "notes_on_the_results": {"notes": ["The rest of the states lies in shells that aren't named, such as most elements' outer s, or in no orbital, as between the atoms. At the conduction-band bottom it is so large that the named shells are a poor description. Most metals' empty p shells aren't projected on, so their neighbours' counts and shares take in part of that weight.", "The remaining notes are on the crystal's structure and ground state.", "The magnetic order is undecided, since the lowest states are too close to rank with confidence.", "The gap depends on the order: in r²SCAN+U+rVV10 and on the same k-points, another state, with opposed spins and no net moment, has a gap that is 0.10 eV wider."]}, "run_times": {"this_property": ["Our DFT code, r²SCAN+U+rVV10 single point with density of states (68 atoms, 36 k-points, 378-point k-mesh for the density of states, spin-polarised): 8.8 min on 16 vCPUs (Intel Xeon)."]}}